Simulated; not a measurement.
{"fragment": "Zn(C2H5)Cl", "formula": "ZnC2H5Cl", "face": "Ni(111)", "about": "Part of a network of reactions for the thermal atomic layer deposition of Ni on itself. The slab was cut from the crystal at rev-vdW-DF2's lattice (a = 3.497 Å), and is 6.1 Å thick, with its lowest 50% of atoms held. It's a magnet in rev-vdW-DF2, with up to 0.7 μB on an atom, and the learned potentials that proposed its structures take no spin. In rev-vdW-DF2's tests of this slab with Cl, CO and an adatom, a finer k-mesh than the energies' moved an energy of adsorption by up to 0.01 eV (0.8%), a wider cell (where the site was the same) by 0.007 eV (0.4%), and more held layers by 0.01 eV (0.6%), where the percentages are of those energies' mean size. r²SCAN+rVV10 makes the clean slab a stronger magnet than rev-vdW-DF2 does (0.81 μB an atom against 0.65), and can stand apart on it: counted from CH₄ and H₂, it puts a C atom 0.48 eV higher, against at most 0.13 on the pure metals without spin.", "method": "Plane-wave PAW DFT. rev-vdW-DF2 made the structures and vibrations, from starts that learned potentials proposed, and r²SCAN+rVV10, optB88-vdW and RPBE are single points on those structures. optB88-vdW is close kin to rev-vdW-DF2, so their agreement shows little, and RPBE has no dispersion, so it binds large fragments too weakly. A star marks what is adsorbed. Each fragment is alone in its cell on a clean face, where a film that grows is crowded and rough. Energies are electronic, with no zero-point energy unless they say so. The slab is Ni64, with its lowest 32 atoms held, in a cell of 0.85 nm² by 25 Å, with a dipole correction. Its k-mesh is 2×2 shifted for structures and 3×3 shifted for energies, which are extrapolated from a Gaussian smearing of 0.2 eV. Each energy had a search for lower electronic states. rev-vdW-DF2's also tested for a magnet, and the other methods have spin only where it found one. Free molecules and solids were relaxed in rev-vdW-DF2 too, in cells and meshes of their own, and each method has one cutoff for them and the slab. Atoms count as bonded within 1.22 times the sum of their covalent radii plus 0.1 Å, and hollows of different stacking aren't told apart. Wavenumbers are with the slab held still, so by the reduced mass the stretch of a bond to one of its atoms is too low, by up to about half where that atom is much the lighter.", "search": "The learned potential PET-MAD relaxed 112 starts, which were made by docking it at random sites. It then tried 64 changes to the lowest. Another learned potential relaxed 144 more starts. DFT relaxed 6 of the proposed structures.", "known_errors": ["Against 9 binding energies of H, O and small molecules on Ru, Rh and Ir, derived from measurements, the mean absolute error was 0.33 eV (29% of the mean size) in rev-vdW-DF2, 0.49 (43%) in r²SCAN+rVV10, 0.33 (29%) in optB88-vdW and 0.29 (25%) in RPBE. In rev-vdW-DF2, all of them were too strong. RPBE's error is mostly that of NH₃ and two alkanes, which it binds too weakly or not at all. In rev-vdW-DF2, 7 differences between them of over 0.2 eV (0.61 on average) were 25% off, and 100% had the right sign. So rev-vdW-DF2 missed our pass mark (0.2 eV and 25%, with differences under 50% off and 85% right in sign). Trends between faces are barely tested. No measured case had a halogen, a precursor or a large ligand, or was on Mo or a compound.", "In all 26 whole reactions that were checked against tabulated enthalpies (of metal halides, carbonyls and RuO₄), all four methods put the way from the gaseous precursor to the film too far uphill, by a mean 1.6 to 1.9 eV a molecule (47% to 57% of the mean size). Their spread doesn't show this error, and how it's shared among the steps is unknown.", "A random 75 early fragments were searched again, about three times as hard and from another seed. In rev-vdW-DF2 that found a state over 0.1 eV lower (3% of a mean formation energy) in 6 of them, by at most 0.8 eV. The larger ones among them had had about 50 to 65 starts on PET-MAD, where later ones have 112."], "first_starts_that_became_something_else_on_PET-MAD": {"Zn(C2H5)* + Cl*": 91, "Zn* + C2H5* + Cl*": 8, "ZnCl* + C2H5*": 6, "ZnCl* + CH3CH* + H*": 1}, "outcome": "No minimum was found in which it stays whole. In rev-vdW-DF2 the lowest of its starts relaxed to Zn(C2H5)* + Cl*.", "run_times": ["a search for a fragment's poses with the learned potential PET-MAD (73 atoms): 611 s on 16 vCPUs (AMD EPYC).", "relaxations with a learned potential, and not DFT (73 atoms): 24 s on one shared H100.", "rev-vdW-DF2 relaxation of a slab, 7 runs (64 to 73 atoms): 78 to 1,168 s each on 16 vCPUs (AMD EPYC, Intel Xeon).", "rev-vdW-DF2 single point on a slab, with a search for lower electronic states, 2 runs (64 atoms): 123 to 237 s each on 16 vCPUs (AMD EPYC).", "r²SCAN+rVV10 single point on a slab, with a search for lower electronic states (64 atoms): 859 s on 16 vCPUs (AMD EPYC).", "optB88-vdW single point on a slab, with a search for lower electronic states (64 atoms): 463 s on 16 vCPUs (Intel Xeon).", "RPBE single point on a slab, with a search for lower electronic states (64 atoms): 187 s on 16 vCPUs (Intel Xeon)."]}